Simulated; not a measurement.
{"formula": "Ca(NH3)(H5BN)2", "space_group": "P2_1/c", "property": "spin–orbit splittings at the band edges", "method": {"name": "r²SCAN with spin–orbit coupling", "program": "dft", "known_error": "In our tests on 11 semiconductors with no atom heavier than tellurium, r²SCAN's split-off energies were typically 5% under the measured ones (in Carrier and Wei, arXiv:cond-mat/0403409), while its gaps are usually too narrow, and its spin splittings have had only one test against measurement (Sakano et al., arXiv:1205.3005)."}, "notes": ["The bands, and so the gap, were made self-consistent with spin–orbit coupling, with no atom moved.", "The crystal has an inversion, which with time reversal keeps every level twofold, so no band's spins are split.", "Coordinates of k are in the reciprocal axes of the conventional cell.", "The remaining notes are on the crystal's structure and ground state.", "The gap in r²SCAN+rVV10 is typically 20 to 30% too narrow, by our tests."], "structure": {"cell": {"a": 10.09, "b": 7.017, "c": 9.876, "beta": 117.35}, "sites": [["Ca", "4e", 0.2076, 0.2217, 0.4002], ["B", "4e", 0.1057, 0.5871, 0.735], ["B", "4e", 0.3483, 0.0973, 0.7325], ["N", "4e", 0.0377, 0.7426, 0.6148], ["N", "4e", 0.2823, 0.5412, 0.5155], ["N", "4e", 0.4209, 0.1115, 0.6244], ["H", "4e", 0.0465, 0.0664, 0.1797], ["H", "4e", 0.0309, 0.7037, 0.5128], ["H", "4e", 0.0971, 0.6341, 0.1439], ["H", "4e", 0.0831, 0.6141, 0.8467], ["H", "4e", 0.2147, 0.152, 0.6669], ["H", "4e", 0.2664, 0.5622, 0.6091], ["H", "4e", 0.2433, 0.5626, 0.7893], ["H", "4e", 0.2312, 0.6523, 0.444], ["H", "4e", 0.3476, 0.5662, 0.2743], ["H", "4e", 0.3934, 0.5601, 0.5511], ["H", "4e", 0.4702, 0.5123, 0.1195], ["H", "4e", 0.4112, 0.2012, 0.846], ["H", "4e", 0.4981, 0.7125, 0.8432]], "relaxed_in": "r²SCAN+rVV10", "starting_structure": "a measured one from the Crystallography Open Database"}, "values": {"r²SCAN_gap_without_the_coupling_eV": 5.09, "r²SCAN_gap_with_the_coupling_eV": 5.09, "valence_top_at": "zone-boundary point k = (0.5, 0, 0)", "conduction_bottom_at": "near k = (0.27, 0, −0.48)", "valence_spin_splitting_meV": 0, "valence_spin_splitting_coefficient_α_eV_Å": 0, "conduction_spin_splitting_meV": 0, "conduction_spin_splitting_coefficient_α_eV_Å": 0}, "ground_state": {"method": "r²SCAN+rVV10", "program": "dft", "energy_above_hull_meV_per_atom": 22, "magnetic_order": "none"}, "notes_on_the_results": {"notes": ["Without the coupling, neither edge is a threefold level that lies clear of the other bands, so no split-off energy is given.", "The remaining notes are on the crystal's structure and ground state.", "Its volume ends 9% smaller than in the measured structure from which it began. The calculation leaves out thermal and zero-point expansion."]}, "run_times": {"this_property": ["r²SCAN single point, 2 runs (76 atoms): 10 s (16 k-points) and 14 s (72 k-points) on 16 vCPUs (AMD EPYC).", "r²SCAN single point with band energies, 2 runs (76 atoms, 16 k-points): 19 s (bands at 44 k-points) and 26 s (bands at 69 k-points) on 16 vCPUs (AMD EPYC).", "r²SCAN+SOC single point with band energies (76 atoms, 16 k-points, with a search for the band edges over many further k-points): 38 s on 16 vCPUs (AMD EPYC).", "Together these used 29 vCPU-minutes."]}}